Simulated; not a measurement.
{"step": "Co(tmeda)Cl2* → CoCl2* + tmeda*", "covered_by": "N(CH3)2*, 4 in the cell, or 2.6 a nm²", "abbreviations": {"tmeda": "tetramethylethylenediamine, C6H16N2"}, "face": "CoSi(100)", "about": "Part of a network of reactions for the thermal atomic layer deposition of CoSi on itself. The slab was cut from the crystal at rev-vdW-DF2's lattice (a = 4.419 Å), and is 7.5 Å thick, with its lowest 50% of atoms held and Co and Si outermost. In rev-vdW-DF2 it had the lowest surface energy, by only 1 to 3%, of 29 endings of 6 low-index faces that aren't polar, each in its smallest cell, at chemical potentials midway between those of the film's equilibria with its two neighbouring solids. In rev-vdW-DF2's tests of this slab with Cl, CO and an adatom, a finer k-mesh than the energies' moved an energy of adsorption by up to 0.008 eV (0.5%), a wider cell (where the site was the same) by 0.005 eV (0.3%), and more held layers by 0.01 eV (0.7%), where the percentages are of those energies' mean size. The clean slab has no moment in rev-vdW-DF2, but r²SCAN+rVV10 has a magnetic state that is 20 meV an atom lower, which isn't used.", "method": "Plane-wave PAW DFT in our DFT code. rev-vdW-DF2 made the structures and vibrations, from starts that learned potentials proposed, and r²SCAN+rVV10, optB88-vdW and RPBE are single points on those structures. optB88-vdW is close kin to rev-vdW-DF2, so their agreement shows little. RPBE has no dispersion, so it binds large fragments too weakly, to the slab and to each other. A star marks what is adsorbed. Energies are electronic, with no zero-point energy unless they say so. PET-MAD ran with D3 dispersion. The slab is Co64Si64, with its lowest 64 atoms held, in a cell of 1.56 nm² by 27.5 Å, with a dipole correction. Its k-mesh is 2×2 shifted for structures and 2×2 shifted for energies, which are extrapolated from a Gaussian smearing of 0.2 eV. Each energy had a search for lower electronic states. rev-vdW-DF2's also tested for a magnet, and the other methods have spin only where it found one. In a bond or a structure the slab's atoms are marked (s) and the layer's (l), and z is from the slab's highest atom under the layer alone. Atoms count as bonded within 1.22 times the sum of their covalent radii plus 0.1 Å, and hollows of different stacking aren't told apart. Wavenumbers are with the slab held still, so by the reduced mass the stretch of a bond to one of its atoms is too low, by up to about half where that atom is much the lighter. The layer is held still too, so the stretch of a heavy atom's bond to one of its light atoms can be several times too low. The layer's copies are spectators, and whatever the equation names is added to them. Every structure has that same count, which stay whole on the slab but are arranged anew, and its energy is taken against the layer alone, as its own search arranged it, which needn't be the lowest way. What is added can squeeze the spectators into the rest of a small cell, which can cost more than on a wide face at this coverage. Only a metal atom that is added, bare or in a complex, may bond to spectators, and not if one of its ligands is their like. Any other bond to one counts as another species, and so as another step. Whether such a layer would form, or last at a process's temperature, isn't tested here. Each reactant and product is at its lowest found, in a cell of its own with the whole layer. But Co(tmeda)Cl2* was sought by landing the free molecule, so a lower form may lie behind a barrier. A path may pass through such a form, and the values still count from the given one.", "the_layer_alone_in_rev-vdW-DF2": {"copies_by_their_bonds": {"N to 1 Co and 1 Si": 4}}, "search": "The learned potential PET-MAD began 32 scans, tried tops in 144 further arrangements of the spectators, and refined the lowest. Another search began from a low pose of Co(tmeda)Cl2* that DFT had relaxed. DFT tried only the lowest few paths, and a lower one may exist. Moves between sites, of the spectators too, are taken to be faster than the step.", "known_errors": ["Against 15 barriers of small molecules on Ru, Rh, Ir and NiAl, derived from measurements (three are those of functionals that match molecular beams, one of them RPBE), the mean absolute error was 0.41 eV (46% of the mean size) in rev-vdW-DF2, 0.50 (55%) in r²SCAN+rVV10, 0.35 (39%) in optB88-vdW and 0.16 (18%) in RPBE. On average rev-vdW-DF2 put the 7 from the gas 0.56 eV (77%) too low, the 5 splittings on the surface 0.29 eV (31%) too low and the 3 recombinations 0.28 eV (22%) too high. In rev-vdW-DF2, 29 differences between them of over 0.2 eV (0.87 on average) were 58% off, and 86% had the right sign. So rev-vdW-DF2 missed our pass mark (0.2 eV and 25%, with differences under 50% off and 85% right in sign). RPBE met it. Trends between faces are barely tested. No measured case had a halogen, a precursor or a large ligand, or was on Mo or a silicide.", "In all 26 whole reactions that were checked against tabulated enthalpies (of metal halides, carbonyls and RuO₄), all four methods put the way from the gaseous precursor to the film too far uphill, by a mean 1.6 to 1.9 eV a molecule (47% to 57% of the mean size). Their spread doesn't show this error, and how it's shared among the steps is unknown.", "That check is of clean faces. Among spectators only two values were checked, water's binding among O on Ru and CO's barrier to burning among O on Rh (with 0.44 of a layer, against the measured 0.5), and the mean absolute error was 0.18 eV (20% of the mean size) in rev-vdW-DF2, 0.33 (37%) in r²SCAN+rVV10, 0.18 (21%) in optB88-vdW and 0.27 (30%) in RPBE. These are too few for a pass.", "A lower arrangement may exist. A fragment that is no step's reactant has seldom had such a start.", "Of 161 random states and tops on covered faces, a search twice as long from another seed found one lower by over 0.1 eV for 29 (18%), by 1.12 eV at most, and only a higher one for 25. It found one for 1 of the 2 that had none.", "In 14 random cases with no spin in the narrower cells, VASP's r²SCAN+rVV10 gave the saddles' heights over their two ends within 0.008 eV of this program's on average (1.0% of their mean size), and 0.04 eV at worst."], "outcome": "On the lowest proposed path DFT couldn't converge this step's saddle, so the barrier is only an estimate, which may be too high or too low. The top is no stationary point: DFT relaxed it with its reacting coordinates held where PET-MAD's path was highest, and with springs on any other bond within the adsorbate that was about to part. ", "in_rev-vdW-DF2": {"apart": {"Co(tmeda)Cl2*": "Co to 2 Co and 2 Si; N to 1 Co; Cl to 1 Co (×2)"}, "at_the_top": {"bonds_to_the_slab_Å": {"Co1–Si(s)": [2.19, 2.24], "Co1–Co(s)": [2.5, 2.66, 2.7], "N6–Co(s)": [2.19], "Cl26–Co(s)": [2.38], "Cl27–Co(s)": [2.27]}, "own_bonds_Å": {"C2–N6": 1.48, "N6–C7": 1.48, "N6–C11": 1.5, "C11–C14": 1.54, "C14–N17": 1.44, "N17–C18": 1.44, "N17–C22": 1.44, "Co1–Cl26": 2.2, "Co1–Cl27": 2.27}, "bader_charge_e": -0.98, "bader_charges_e": {"Co1": 0.04, "C2": 0.29, "N6": -0.91, "C7": 0.29, "C11": 0.26, "C14": 0.39, "N17": -1.06, "C18": 0.37, "C22": 0.38, "Cl26": -0.54, "Cl27": -0.56}, "work_function_eV": {"the_layer_alone": 3.68, "with_it": 3.64}, "to_the_nearest_spectators_Å": ["H4–H(l) 2.01", "H16–H(l) 2.01", "Cl26–H(l) 2.52"], "structure_Å": "Co1 0.00 0.00 1.05; C2 -0.15 -4.36 2.71; H3 -0.11 -4.46 3.81; H4 -0.47 -5.31 2.27; H5 -0.88 -3.57 2.46; N6 1.18 -4.02 2.17; C7 2.10 -5.04 2.73; H8 2.23 -4.88 3.82; H9 3.06 -5.01 2.22; H10 1.66 -6.04 2.57; C11 1.52 -2.67 2.73; H12 1.14 -2.65 3.77; H13 0.95 -1.92 2.16; C14 3.01 -2.26 2.82; H15 3.32 -1.76 1.86; H16 3.65 -3.16 2.90; N17 3.27 -1.40 3.94; C18 3.15 0.03 3.81; H19 4.09 0.53 4.11; H20 2.34 0.45 4.44; H21 2.93 0.30 2.77; C22 3.93 -1.90 5.11; H23 3.43 -1.55 6.03; H24 3.91 -3.00 5.13; H25 4.99 -1.58 5.18; Cl26 0.35 1.82 2.24; Cl27 -1.67 -1.08 2.15; Co(s) 0.30 -1.64 -1.02; Si(s) -0.80 0.59 -0.90; Si(s) 1.91 -0.09 -0.11; Co(s) 0.79 2.08 -0.09; Co(s) -2.19 -1.10 -0.06; Co(s) 0.93 -4.20 0.00; H(l) -2.18 -6.06 3.02; H(l) 5.10 -4.51 3.20; H(l) 2.58 2.85 1.66"}}, "notes": ["On the clean face's lowest proposed path DFT found no saddle, as it only rises towards the products, so there is no top to compare.", "In RPBE the reactant lies above the free molecule at this structure, so barriers and rates from that state mean little there."], "doubts": ["The barrier to getting through the layer from the gas has no estimate here, and may be what limits this step.", "Some of these results are doubtful; see the notes after them."], "notes_on_the_results": {"doubts": ["Co(tmeda)Cl2* has a moment, but r²SCAN+rVV10 would make the whole slab a magnet. So that method ran without spin, and its energy includes rev-vdW-DF2's change with spin, of -0.10 eV.", "In rev-vdW-DF2 1 of 7 starts of Co(tmeda)Cl2* didn't stay as they were. The lowest of those became Co(tmeda)Cl* + Cl*, 0.35 eV above the given state, which may be short-lived.", "Co(tmeda)Cl2* on the clean face has a moment, but r²SCAN+rVV10 would make the whole slab a magnet. So that method ran without spin, and its energy includes rev-vdW-DF2's change with spin, of -0.00 eV."]}, "run_times": ["a search for a fragment's layers with the learned potential PET-MAD (218 atoms): 4,322 s on 16 vCPUs (AMD EPYC).", "anneals by molecular dynamics, and relaxations with a learned potential, and not DFT (164 atoms): 59 s on one shared H100.", "relaxations with a learned potential, and not DFT (164 atoms): 1 s on one shared H100.", "rev-vdW-DF2 relaxation of a slab in our DFT code, 4 runs (164 atoms): 173 to 251 s each on 16 vCPUs (Intel Xeon).", "rev-vdW-DF2 single point on a slab in our DFT code, with a search for lower electronic states, 4 runs (164 to 191 atoms): 137 to 1,545 s each on 16 vCPUs (AMD EPYC, Intel Xeon).", "a search for a fragment's poses with the learned potential PET-MAD (155 atoms): 836 s on 16 vCPUs (AMD EPYC).", "a search for a step's saddles with the learned potential PET-MAD, 3 runs (155 to 191 atoms): 4,291 to 6,501 s each on 16 vCPUs (AMD EPYC).", "a search for a fragment's poses among spectators with the learned potential PET-MAD (191 atoms): 2,241 s on 16 vCPUs (Intel Xeon).", "rev-vdW-DF2 search for a saddle and its ends in our DFT code, with the learned potential PET-MAD choosing the steps, 3 runs (191 atoms): 5,260 to 32,232 s each on 16 vCPUs (AMD EPYC, Intel Xeon).", "r²SCAN+rVV10 single point on a slab in our DFT code, with a search for lower electronic states, 2 runs (164 to 191 atoms): 247 to 283 s each on 16 vCPUs (AMD EPYC).", "optB88-vdW single point on a slab in our DFT code, with a search for lower electronic states, 2 runs (164 to 191 atoms): 109 to 182 s each on 16 vCPUs (AMD EPYC, Intel Xeon).", "RPBE single point on a slab in our DFT code, with a search for lower electronic states, 2 runs (164 to 191 atoms): 53 to 80 s each on 16 vCPUs (AMD EPYC, Intel Xeon).", "rev-vdW-DF2 relaxation of a held top in our DFT code, with the learned potential PET-MAD choosing the steps (191 atoms): 333 s on 16 vCPUs (AMD EPYC).", "rev-vdW-DF2 force constants of an adsorbate by finite differences in our DFT code, 5 runs (191 atoms): 991 to 1,704 s each on 16 vCPUs (AMD EPYC, Intel Xeon)."]}